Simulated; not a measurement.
{"material": "amorphous SiO₂/largely crystalline HfO₂ with an oxide layer of 75% Lu and 25% W", "family": "dipole layers between amorphous silica and largely crystalline hafnia", "design": {"dopant": "W", "codopant": "Lu", "share": 75}, "added_cations_1e14_per_cm2": {"Lu": 5.44, "W": 1.81}, "method": "Learned potentials made this structure. NEP89 quenched the two films, and PET-MAD relaxed them, and then, with every mass set to 25 u, melted the middle of the stack at 5000 K, held it at 3200 K for 4.5 ps, cooled it to 1400 K in 9 ps and then to 100 K, and relaxed it. r²SCAN at 500 eV (PAW, Γ point, dipole correction) then relaxed it for up to 12 steps, towards 0.12 eV/Å. Atoms tagged 0 stayed where the potentials put them, and those tagged 2 moved as one body. The undoped stacks' and crystalline oxides' values were calculated beforehand in the DFT code, with the same PAW files. A threshold shift is the vacuum step of a blank, which is the same stack with a layer of HfO₂, less this stack's.", "check_against_measurements": "This method missed its check: for six elements, differences between mean shifts were 0.32 V off, where 0.25 was allowed and predicting no change gives 0.44. That supports a large change's direction, and not its size. The other quantities are unchecked. No measured shift was compared for Lu. No measured shift was compared for W.", "limits": "There is no silicon channel, gate metal or fixed charge, and the layer was put at the interface by hand. The potentials have no explicit long-range electrostatics. PET-MAD's energies favour large dipoles more than r²SCAN's do, so it probably exaggerates differences between layers. The slab's free faces can set its gap. The melt's height is fixed by an assumed volume for each oxide, which the added thickness mostly repeats.", "note": "This is one small glass. Its step scatters from glass to glass by 0.6 to 1.2 V, depending on the layer, so only the mean of many is a prediction. A state's shares are as the DFT code divides it among the atoms, and another division would give other shares.", "zero_of_the_shifts": "The blank only adds HfO₂ to HfO₂, which should shift nothing, yet its vacuum step lies 0.26 ± 0.05 V from that of the stack with no layer, for an unknown cause. So the zero of these shifts is unsure by about that much, and those from the blank were mostly more negative than the measured ones. This layer's mean shift is negative from the blank and positive from the stack with no layer, so the calculation doesn't show which way it moves a threshold.", "threshold_shift_of_all_cells_V": {"mean": -0.104, "standard_error": 0.07, "cells": 127, "mean_from_the_stack_with_no_layer": 0.164}, "r2SCAN": {"vacuum_step_hafnia_less_silica_eV": -2.406, "slab_gap_eV": 3.57, "highest_filled_state_shares": {"Si": 0.03, "O": 0.92, "Hf": 0.0, "Lu": 0.05, "W": 0.0}, "lowest_empty_state_shares": {"Si": 0.02, "O": 0.4, "Hf": 0.0, "Lu": 0.03, "W": 0.55}, "threshold_shift_V": 0.623, "largest_force_left_eV_per_angstrom": 0.109, "dopants": {"Lu": {"effective_coordination_number": 5.28, "oxygen_bond_angstrom": 2.21, "share_of_its_oxygens_on_Si": 0.3, "share_of_its_oxygens_on_Hf": 0.59}, "W": {"effective_coordination_number": 4.36, "oxygen_bond_angstrom": 1.81, "share_of_its_oxygens_on_Si": 0.33, "share_of_its_oxygens_on_Hf": 0.0}}, "Si_O_Si_bridges": 41, "oxygens_on_one_Si": 16, "O_O_bonds": 0}, "structure_from_the_learned_potentials": {"cell_angstrom": [10.5, 10.5, 30.0], "elements": "Si Si Si O O Si O Si O O O O O Si O Si O Si O O O Si O O Si O O O O O Si Si Si O Si Si O Si O O O O Si O Si O O O O O Si Si O O O Si Si O O O Si O O Si O O O O O O O O O O Hf O Hf Hf Hf O O Hf O O O O O O Hf Hf O Hf Hf O O Hf Hf O O Hf Hf Hf O O O Hf O Hf O Hf Hf O O O O O Hf O O Hf O O O O O O O O O O Hf O O O O O Hf O O Hf O O O Hf Lu W O O O O O Lu O O Lu Lu Lu Lu W O O O O O O O O", "tags": "01111111100001010101110111110010001100111110011111000000000100001001011121112222112112211221212212122121211122121112112211112121121122212122222111111111111111111111111", "positions_angstrom": [[6.223, 4.49, 6.772], [6.402, 4.363, 9.878], [8.506, 2.516, 10.765], [6.316, 2.63, 16.081], [1.977, 6.077, 14.054], [1.841, 4.52, 11.039], [1.122, 4.781, 9.608], [8.44, 9.262, 11.749], [2.817, 6.183, 18.81], [4.187, 0.811, 6.122], [7.568, 8.087, 6.224], [6.368, 3.982, 8.3], [7.666, 4.291, 6.024], [4.456, 5.907, 11.519], [9.73, 7.758, 7.705], [5.719, 2.624, 14.582], [4.166, 2.169, 8.316], [8.539, 2.921, 13.691], [9.373, 4.705, 7.959], [8.893, 2.158, 12.307], [5.383, 1.125, 14.071], [3.862, 0.587, 14.158], [4.89, 8.663, 6.577], [2.036, 8.651, 11.53], [4.486, 10.055, 19.234], [7.256, 5.728, 9.961], [8.991, 1.929, 14.937], [7.345, 10.369, 11.116], [3.679, 10.112, 8.415], [10.27, 10.38, 7.432], [7.521, 0.168, 9.515], [9.988, 9.17, 8.446], [6.169, 7.696, 7.033], [6.127, 0.39, 8.597], [6.698, 7.236, 10.136], [2.807, 1.465, 11.346], [9.416, 6.224, 5.675], [9.2, 7.764, 6.17], [9.633, 3.542, 10.315], [4.339, 3.436, 14.554], [4.452, 6.222, 13.108], [10.008, 9.512, 11.255], [1.054, 9.55, 10.673], [8.571, 9.499, 9.123], [10.389, 3.931, 8.972], [5.218, 7.19, 10.842], [8.47, 1.48, 9.526], [7.05, 3.184, 10.755], [7.8, 7.895, 11.106], [8.179, 8.232, 20.075], [9.216, 4.729, 6.329], [3.746, 9.859, 6.795], [6.428, 7.874, 8.656], [5.076, 3.48, 6.167], [2.205, 9.547, 6.255], [0.645, 10.102, 6.099], [0.906, 2.618, 6.43], [0.977, 9.071, 9.066], [0.717, 1.18, 5.627], [5.042, 4.607, 10.73], [3.995, 2.358, 6.696], [5.842, 6.102, 6.734], [2.51, 2.918, 6.304], [4.596, 0.791, 9.078], [4.223, 1.008, 10.63], [0.59, 2.769, 8.05], [10.373, 3.712, 5.753], [1.57, 0.614, 10.736], [10.183, 8.895, 5.404], [7.144, 8.618, 17.154], [6.963, 3.236, 13.707], [2.862, 5.778, 11.189], [9.761, 4.548, 22.774], [5.684, 8.878, 19.73], [4.262, 4.648, 19.273], [8.259, 1.465, 17.786], [1.012, 0.413, 23.067], [6.261, 8.321, 24.164], [2.757, 3.074, 24.166], [6.261, 9.795, 22.775], [4.45, 0.579, 20.885], [6.244, 2.072, 20.394], [6.261, 1.822, 22.581], [1.124, 0.846, 20.871], [4.352, 9.348, 17.629], [4.509, 1.778, 24.539], [1.011, 1.783, 24.539], [3.198, 9.05, 19.892], [6.433, 7.18, 20.42], [9.761, 3.076, 24.166], [2.762, 9.798, 22.78], [8.84, 4.382, 19.277], [6.258, 3.073, 24.166], [5.772, 0.715, 18.893], [1.011, 7.031, 24.54], [9.764, 8.325, 24.168], [5.535, 7.608, 17.141], [2.761, 1.825, 22.581], [2.968, 1.138, 12.926], [4.511, 0.411, 23.066], [4.509, 5.659, 23.059], [2.918, 1.95, 20.467], [6.264, 7.071, 22.577], [10.328, 3.119, 19.427], [8.007, 1.778, 24.537], [1.331, 9.908, 19.137], [3.654, 7.43, 16.009], [9.635, 1.576, 20.435], [8.012, 7.028, 24.533], [1.01, 5.664, 23.063], [9.816, 7.128, 20.487], [1.007, 4.225, 24.593], [1.428, 8.716, 17.517], [8.075, 2.977, 20.571], [4.491, 6.127, 20.89], [4.509, 4.219, 24.587], [2.827, 9.265, 16.118], [1.034, 5.961, 21.028], [9.767, 1.827, 22.582], [2.762, 8.323, 24.166], [10.066, 6.959, 12.976], [6.204, 3.726, 19.037], [9.911, 0.046, 19.045], [7.851, 0.541, 20.861], [8.009, 4.22, 24.588], [8.09, 5.792, 20.826], [9.763, 9.798, 22.779], [8.385, 4.356, 17.407], [4.514, 3.203, 20.797], [6.26, 4.545, 22.774], [2.614, 7.199, 20.5], [10.041, 6.073, 18.804], [4.512, 7.026, 24.533], [2.76, 7.074, 22.579], [9.772, 7.077, 22.58], [0.836, 8.424, 20.371], [8.01, 5.66, 23.062], [10.302, 6.446, 15.503], [2.758, 4.547, 22.778], [8.011, 0.409, 23.066], [4.513, 9.468, 24.591], [8.009, 9.47, 24.592], [1.013, 9.473, 24.596], [6.44, 4.31, 17.063], [2.847, 7.917, 13.215], [0.224, 5.608, 13.829], [8.493, 9.261, 13.337], [0.814, 4.607, 12.305], [9.386, 4.262, 14.007], [3.131, 0.867, 15.627], [1.923, 4.584, 16.261], [2.706, 2.759, 16.938], [2.661, 3.362, 19.07], [1.418, 8.821, 14.682], [3.844, 5.38, 15.142], [7.613, 9.912, 18.779], [1.142, 6.23, 17.306], [9.833, 8.485, 14.706], [9.494, 1.222, 16.549], [3.944, 9.464, 14.214], [4.335, 4.245, 17.278], [0.642, 1.742, 16.942], [5.92, 5.951, 15.975], [9.531, 9.999, 16.238], [2.99, 0.71, 18.785], [5.883, 6.282, 18.665], [2.53, 3.046, 11.112]]}, "structure_after_r2SCAN": {"cell_angstrom": [10.5, 10.5, 30.0], "elements": "Si Si Si O O Si O Si O O O O O Si O Si O Si O O O Si O O Si O O O O O Si Si Si O Si Si O Si O O O O Si O Si O O O O O Si Si O O O Si Si O O O Si O O Si O O O O O O O O O O Hf O Hf Hf Hf O O Hf O O O O O O Hf Hf O Hf Hf O O Hf Hf O O Hf Hf Hf O O O Hf O Hf O Hf Hf O O O O O Hf O O Hf O O O O O O O O O O Hf O O O O O Hf O O Hf O O O Hf Lu W O O O O O Lu O O Lu Lu Lu Lu W O O O O O O O O", "tags": "01111111100001010101110111110010001100111110011111000000000100001001011121112222112112211221212212122121211122121112112211112121121122212122222111111111111111111111111", "positions_angstrom": [[6.223, 4.49, 6.772], [6.409, 4.352, 9.869], [8.509, 2.485, 10.72], [6.258, 2.384, 15.958], [1.914, 5.953, 14.003], [1.84, 4.497, 11.0], [1.127, 4.791, 9.581], [8.43, 9.268, 11.726], [2.745, 5.892, 18.672], [4.187, 0.811, 6.122], [7.568, 8.087, 6.224], [6.368, 3.982, 8.3], [7.666, 4.291, 6.024], [4.457, 5.856, 11.48], [9.73, 7.758, 7.705], [5.678, 2.43, 14.447], [4.166, 2.169, 8.316], [8.496, 2.799, 13.615], [9.373, 4.705, 7.959], [8.898, 2.053, 12.244], [5.334, 0.94, 13.928], [3.804, 0.434, 14.048], [4.89, 8.663, 6.577], [2.038, 8.696, 11.491], [4.398, 9.768, 19.15], [7.245, 5.722, 9.976], [8.909, 1.821, 14.882], [7.348, 10.383, 11.098], [3.679, 10.112, 8.415], [10.27, 10.38, 7.432], [7.519, 0.168, 9.496], [9.988, 9.17, 8.446], [6.169, 7.696, 7.033], [6.127, 0.39, 8.597], [6.686, 7.23, 10.131], [2.782, 1.451, 11.304], [9.416, 6.224, 5.675], [9.2, 7.764, 6.17], [9.642, 3.522, 10.31], [4.305, 3.256, 14.433], [4.45, 6.104, 13.076], [10.0, 9.525, 11.251], [1.035, 9.579, 10.649], [8.571, 9.499, 9.123], [10.389, 3.931, 8.972], [5.202, 7.158, 10.835], [8.454, 1.486, 9.459], [7.068, 3.182, 10.748], [7.778, 7.904, 11.097], [8.102, 7.908, 19.915], [9.216, 4.729, 6.329], [3.746, 9.859, 6.795], [6.428, 7.874, 8.656], [5.076, 3.48, 6.167], [2.205, 9.547, 6.255], [0.645, 10.102, 6.099], [0.906, 2.618, 6.43], [0.977, 9.071, 9.066], [0.717, 1.18, 5.627], [5.018, 4.568, 10.679], [3.995, 2.358, 6.696], [5.842, 6.102, 6.734], [2.51, 2.918, 6.304], [4.596, 0.791, 9.078], [4.212, 0.991, 10.629], [0.59, 2.769, 8.05], [10.373, 3.712, 5.753], [1.533, 0.647, 10.666], [10.183, 8.895, 5.404], [7.078, 8.368, 17.03], [6.916, 3.091, 13.611], [2.844, 5.77, 11.188], [9.674, 4.226, 22.636], [5.611, 8.606, 19.662], [4.195, 4.357, 19.14], [8.218, 1.282, 17.834], [0.925, 0.091, 22.929], [6.174, 7.999, 24.026], [2.67, 2.753, 24.029], [6.174, 9.473, 22.637], [4.354, 0.269, 20.757], [6.168, 1.786, 20.267], [6.173, 1.501, 22.444], [1.038, 0.546, 20.744], [4.285, 9.07, 17.554], [4.422, 1.456, 24.402], [0.924, 1.461, 24.402], [3.112, 8.736, 19.803], [6.351, 6.896, 20.286], [9.673, 2.755, 24.029], [2.675, 9.476, 22.643], [8.706, 4.056, 19.149], [6.17, 2.752, 24.028], [5.69, 0.432, 18.784], [0.924, 6.709, 24.402], [9.677, 8.004, 24.03], [5.471, 7.362, 17.002], [2.674, 1.503, 22.443], [2.885, 1.068, 12.881], [4.423, 0.089, 22.928], [4.421, 5.338, 22.922], [2.822, 1.654, 20.323], [6.177, 6.75, 22.44], [10.236, 2.85, 19.359], [7.919, 1.456, 24.4], [1.251, 9.595, 19.026], [3.638, 7.26, 15.841], [9.545, 1.274, 20.3], [7.924, 6.706, 24.395], [0.923, 5.343, 22.926], [9.726, 6.795, 20.344], [0.92, 3.903, 24.455], [1.372, 8.45, 17.381], [7.987, 2.671, 20.494], [4.406, 5.81, 20.761], [4.422, 3.898, 24.45], [2.794, 9.071, 16.005], [0.951, 5.63, 20.895], [9.68, 1.506, 22.445], [2.674, 8.002, 24.028], [10.016, 6.864, 12.908], [6.172, 3.483, 18.92], [9.834, -0.289, 18.956], [7.763, 0.229, 20.741], [7.922, 3.899, 24.451], [7.996, 5.476, 20.698], [9.676, 9.476, 22.642], [8.322, 4.032, 17.255], [4.436, 2.891, 20.651], [6.173, 4.223, 22.636], [2.526, 6.877, 20.366], [9.943, 5.734, 18.68], [4.425, 6.704, 24.395], [2.672, 6.753, 22.442], [9.684, 6.755, 22.443], [0.748, 8.078, 20.208], [7.922, 5.338, 22.924], [10.217, 6.308, 15.44], [2.67, 4.226, 22.64], [7.923, 0.088, 22.929], [4.426, 9.146, 24.453], [7.922, 9.148, 24.454], [0.926, 9.152, 24.459], [6.372, 4.07, 16.921], [2.776, 7.77, 13.104], [0.161, 5.491, 13.749], [8.477, 9.239, 13.317], [0.777, 4.529, 12.238], [9.318, 4.157, 13.918], [3.094, 0.682, 15.538], [1.837, 4.389, 16.114], [2.625, 2.562, 16.772], [2.596, 3.063, 18.92], [1.362, 8.672, 14.602], [3.786, 5.203, 15.004], [7.553, 9.636, 18.671], [1.045, 6.012, 17.193], [9.775, 8.359, 14.659], [9.385, 1.116, 16.496], [3.879, 9.313, 14.1], [4.273, 4.003, 17.148], [0.539, 1.615, 16.871], [5.871, 5.714, 15.85], [9.444, 9.897, 16.17], [2.904, 0.391, 18.68], [5.793, 6.029, 18.533], [2.552, 3.042, 11.092]]}, "run_times": ["melt and quench of 2 cells with the learned potential PET-MAD, 64 runs (167 atoms): 3,317 to 6,830 s each on 4 vCPUs (AMD EPYC).", "r²SCAN relaxation, 128 runs (167 atoms): 148 to 882 s each on 16 vCPUs (AMD EPYC, Intel Xeon).", "HSE06 single point, 4 runs (167 atoms): 535 to 853 s each on 16 vCPUs (AMD EPYC, Intel Xeon)."]}